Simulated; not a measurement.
{"formula": "La2AuS4", "space_group": "P2_1/c", "property": "electric field gradients and quadrupole couplings", "method": {"name": "r²SCAN", "program": "dft", "known_error": "These runs use's own PAW data, which differ from the ground state's."}, "notes": ["The gradients are for atoms at rest. Vzz is the tensor's principal value of largest size. A coupling is the size of eQVzz/h, for the isotope's tabulated quadrupole moment Q (Stone, IAEA, INDC(NDS)-0833, 2021). A site's number counts its element's sites in the structure's order.", "Spin–orbit coupling is left out, which can move the gradients at and beside Au. In our tests it moved some heavy elements' by next to nothing, and Bi's in Bi₂Se₃ by over half.", "The remaining notes are on the crystal's structure and ground state.", "The gap in r²SCAN is typically 20 to 30% too narrow, by our tests."], "caution": "Some of these results are doubtful; see the notes after them.", "structure": {"cell": {"a": 8.01, "b": 7.596, "c": 10.95, "beta": 102.6}, "sites": [["La", "4e", 0.0457, 0.1991, 0.3465], ["La", "4e", 0.4392, 0.1413, 0.16], ["Au", "4e", 0.3468, 0.5925, 0.0547], ["S", "4e", 0.1063, 0.5436, 0.4678], ["S", "4e", 0.1561, 0.1103, 0.6119], ["S", "4e", 0.2551, 0.6079, 0.7951], ["S", "4e", 0.4284, 0.1973, 0.8998]], "relaxed_in": "r²SCAN", "starting_structure": "a guess, made by putting other elements into another crystal's structure, and relaxing or resizing it with learned potentials"}, "values": {"sites": {"La1": {"Vzz_1e21_V_per_m2": 6.92, "asymmetry": 0.94, "isotope": "139La", "quadrupole_coupling_size_MHz": 34.5, "highest_NQR_line_MHz": 6.68}, "La2": {"Vzz_1e21_V_per_m2": 8.85, "asymmetry": 0.82, "isotope": "139La", "quadrupole_coupling_size_MHz": 44.1, "highest_NQR_line_MHz": 8.77}, "Au": {"Vzz_1e21_V_per_m2": -34.9, "asymmetry": 0.93, "Vzz_axis": "at 12° to its shortest bond (to S)", "isotope": "197Au", "quadrupole_coupling_size_MHz": 461, "highest_NQR_line_MHz": 262}, "S1": {"Vzz_1e21_V_per_m2": 24.5, "asymmetry": 0.15, "isotope": "33S", "quadrupole_coupling_size_MHz": 41.1, "highest_NQR_line_MHz": 20.6}, "S2": {"Vzz_1e21_V_per_m2": 10.9, "asymmetry": 0.14, "isotope": "33S", "quadrupole_coupling_size_MHz": 18.3, "highest_NQR_line_MHz": 9.18}, "S3": {"Vzz_1e21_V_per_m2": 2.27, "asymmetry": 0.63, "isotope": "33S", "quadrupole_coupling_size_MHz": 3.81, "highest_NQR_line_MHz": 2.03}, "S4": {"Vzz_1e21_V_per_m2": 8.92, "asymmetry": 0.1, "isotope": "33S", "quadrupole_coupling_size_MHz": 15.0, "highest_NQR_line_MHz": 7.5}}}, "ground_state": {"method": "r²SCAN", "program": "dft", "energy_above_hull_meV_per_atom": 40, "magnetic_order": "none"}, "notes_on_the_results": {"notes": ["By Löwdin's projections in the DFT code, Au's d orbitals hold 9.65 electrons, and dxy + dx²−y² − (dxz + dyz)/2 − dz² is +0.17, with z along the axis of Vzz. These counts move charge from anions to cations, so they compare only between sites with like neighbours, and to about 0.03 electron. A positive imbalance makes Vzz more positive, but uneven p orbitals, which aren't counted, often outweigh it.", "The gradient at Au is less sure than the known error says. Those of linear gold(I) were 11 to 38% too small, and those of square-planar gold(III) up to 1.9 mm/s off, most of all where the measured one is near zero.", "Where the asymmetry is near 1, Vzz's sign and axis say little."]}, "run_times": {"this_property": ["r²SCAN single point with electric field gradients (28 atoms, 60 k-points): 36 s on 4 vCPUs (Intel Xeon).", "r²SCAN single point (28 atoms, 60 k-points): 27 s on 16 vCPUs (AMD EPYC).", "Together these used 9.6 vCPU-minutes."]}}